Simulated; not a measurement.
{"formula": "MoZn3", "space_group": "Cmmm", "property": "plasma frequency and Fermi velocity", "method": {"name": "r²SCAN", "program": "The DFT code and BoltzTraP2 26.3.1", "known_error": "In our tests on 28 metals, its plasma frequencies missed the measured ones by 13% in the median and were mostly too high, most of all in the magnets Fe and FeSn, at 1.7 and 2.6 times the measured."}, "notes": ["BoltzTraP2 interpolated the bands from 3913 irreducible k-points. The sums over the Fermi surface are at 300 K, without spin–orbit coupling. The plasma frequency is Drude's, unscreened. All electrons are taken to have one mean free path λ, which isn't calculated. Correlations that make electrons heavier are left out."], "structure": {"cell": {"a": 5.34, "b": 8.04, "c": 2.688}, "sites": [["Mo", "2a", 0, 0, 0], ["Zn", "2b", 0.5, 0, 0], ["Zn", "4f", 0.25, 0.25, 0.5]], "relaxed_in": "r²SCAN", "starting_structure": "a calculated one from the Alexandria database"}, "values": {"plasma_frequency_eV": 3.21, "rms_fermi_velocity_1e5_m_per_s": 5.79, "resistivity_times_mean_free_path_1e-16_ohm_m2": 30.1, "lowest_plasma_frequency_eV": 2.68, "highest_plasma_frequency_eV": 3.75, "resistivity_times_mean_free_path_along_best_axis_1e-16_ohm_m2": 22.7, "resistivity_times_mean_free_path_along_worst_axis_1e-16_ohm_m2": 39.9}, "ground_state": {"method": "r²SCAN", "program": "dft", "energy_above_hull_meV_per_atom": 110, "magnetic_order": "none"}, "notes_on_the_results": {"notes": ["The plasma frequency is 3.75 eV along b, 3.11 along a and 2.68 along c, with a root mean square of 3.21. On their own k-mesh, these sums have 0.17 states per eV and atom at the Fermi level.", "The resistivity times λ is 22.7 × 10⁻¹⁶ Ω m² along b, 32.8 along a and 39.9 along c, with a harmonic mean of 30.1.", "The remaining notes are on the crystal's structure and ground state.", "The crystal lies 110 meV per atom above another structure of this formula, one from OQMD in space group Pm-3m."]}, "run_times": {"this_property": ["r²SCAN single point with band energies, 5 runs (4 atoms, 768 k-points): from 13 s to 19 s (both of those: bands at 320 k-points) on 4 vCPUs (Intel Xeon), summing to 79 s.", "r²SCAN single point with band energies, 2 runs (4 atoms, 768 k-points): 8 s (bands at 1,343 k-points) and 24 s (bands at 3,913 k-points) on 16 vCPUs (Intel Xeon).", "BoltzTraP2, band interpolation and Boltzmann transport, 3 runs (4 atoms, 3 bands): from 8 s (553 irreducible k-points) to 16 s (1,343 irreducible k-points) on 4 vCPUs (Intel Xeon), summing to 34 s.", "BoltzTraP2, band interpolation and Boltzmann transport (4 atoms, 3 bands, 3,913 irreducible k-points): 43 s on 32 vCPUs (AMD EPYC).", "Together these used 39 vCPU-minutes."]}}